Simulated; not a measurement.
{"formula": "Mg3BN3", "space_group": "P6_3/mmc", "property": "electric field gradients and quadrupole couplings", "method": {"name": "r²SCAN", "program": "dft", "known_error": "In our tests on 74 crystals, 83 quadrupole couplings of various elements lay typically 10% from the measured ones, and within 25% four times in five, though small ones can be far off."}, "notes": ["The gradients are for atoms at rest. Vzz is the tensor's principal value of largest size. A coupling is the size of eQVzz/h, for the isotope's tabulated quadrupole moment Q (Stone, IAEA, INDC(NDS)-0833, 2021). A site's number counts its element's sites in the structure's order.", "The remaining notes are on the crystal's structure and ground state.", "The gap in r²SCAN is typically 20 to 30% too narrow, by our tests."], "caution": "The crystal's structure or ground state is in some doubt; see the notes after the results.", "values": {"sites": {"Mg1": {"Vzz_1e21_V_per_m2": 5.67, "asymmetry": 0.0, "isotope": "25Mg", "quadrupole_coupling_size_MHz": 27.3, "highest_NQR_line_MHz": 8.18}, "Mg2": {"Vzz_1e21_V_per_m2": -1.21, "asymmetry": 0.0, "isotope": "25Mg", "quadrupole_coupling_size_MHz": 5.82, "highest_NQR_line_MHz": 1.75}, "B": {"Vzz_1e21_V_per_m2": -3.79, "asymmetry": 0.0, "Vzz_axis": "along c (towards a neighbouring N)", "isotope": "11B", "quadrupole_coupling_size_MHz": 3.72, "highest_NQR_line_MHz": 1.86}, "N1": {"Vzz_1e21_V_per_m2": 0.9, "asymmetry": 0.0, "isotope": "14N", "quadrupole_coupling_size_MHz": 0.446, "highest_NQR_line_MHz": 0.335}, "N2": {"Vzz_1e21_V_per_m2": -0.156, "asymmetry": 0.0, "isotope": "14N", "quadrupole_coupling_size_MHz": 0.077, "highest_NQR_line_MHz": 0.058}}}, "structure": {"cell": {"a": 3.535, "c": 16.005}, "sites": [["Mg", "2b", 0, 0, 0.25], ["Mg", "4f", "1/3", "2/3", 0.1227], ["B", "2a", 0, 0, 0], ["N", "2c", "1/3", "2/3", 0.25], ["N", "4e", 0, 0, 0.0837]], "relaxed_in": "r²SCAN", "starting_structure": "a measured one from the Crystallography Open Database"}, "ground_state": {"method": "r²SCAN", "program": "dft", "energy_above_hull_meV_per_atom": 16, "magnetic_order": "none"}, "notes_on_the_results": {"notes": ["By Löwdin's projections, B's p orbital along the axis of Vzz holds 0.82 electrons, and the two across it 0.68 each on average. These counts move charge from anions to cations, so they compare only between sites with like neighbours, and to about 0.03 electron. So small an imbalance says little about the gradient.", "The remaining notes are on the crystal's structure and ground state.", "Only estimates put some other structures of this formula higher, so one may still be lower. They rest partly on a stored DFT result in the DFT code's r²SCAN+rVV10, shifted by a fit to the scale of the DFT code's r²SCAN, and partly on a structure that a learned potential relaxed, and DFT didn't."]}, "run_times": {"this_property": ["r²SCAN single point with electric field gradients (14 atoms, 363 k-points): 4 s on 4 vCPUs (AMD EPYC).", "r²SCAN single point (14 atoms, 363 k-points): 6 s on 4 vCPUs (AMD EPYC).", "Together these used 40 vCPU-seconds."]}}